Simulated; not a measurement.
{"formula": "Sc6MnRu5", "space_group": "Immm", "property": "Bader charges", "method": {"name": "r²SCAN, with Bader's analysis of the density", "program": "our DFT code", "known_error": "In our tests on over 100 crystals, our DFT code's and VASP's mean charges of an element differed by 0.01 e in the median, and by about 0.3 e at most, in perchlorates, where our DFT code's match a calculation with all the electrons."}, "notes": ["Sites are numbered by element in the order of the structure's list, and are given only where an element's atoms differ by 0.05 e or more.", "A Bader charge is not an oxidation state: in a salt it's usually smaller, and in an alloy it also counts how the atoms share the space.", "Our own script averages the atoms' charges, and gives any maximum of the density on a bond between two like atoms of a non-metal or metalloid to those atoms.", "Electrons between the atoms, as in an electride, count as an atom's unless the density has a maximum there.", "The remaining notes are on the crystal's structure and ground state.", "r²SCAN can give a metal moments that are too large, or that the real one lacks, and can choose the wrong order."], "values": {"mean_charges_e": {"Sc": 1.47, "Mn": -0.44, "Ru": -1.67}, "charges_of_unlike_sites_e": {"Ru1": -1.74, "Ru2": -1.74, "Ru3": -1.57}, "mean_basin_volumes_Å3": {"Sc": 10.3, "Mn": 18.7, "Ru": 23.9}}, "structure": {"cell": {"a": 4.546, "b": 6.458, "c": 13.618}, "sites": [["Sc", "4g", 0, 0.2637, 0], ["Sc", "8l", 0, 0.2427, 0.3281], ["Mn", "2b", 0, 0.5, 0.5], ["Ru", "2c", 0.5, 0.5, 0], ["Ru", "4i", 0, 0, 0.1595], ["Ru", "4j", 0.5, 0, 0.3322]], "relaxed_in": "r²SCAN", "starting_structure": "a calculated one from the Alexandria database"}, "ground_state": {"method": "r²SCAN", "program": "our DFT code", "energy_above_hull_meV_per_atom": 0, "magnetic_order": "antiferromagnetic"}, "run_times": {"this_property": ["Our DFT code, r²SCAN single point with Bader charges (24 atoms, 288 k-points, spin-polarised): 76 s on 16 vCPUs (AMD EPYC)."]}}